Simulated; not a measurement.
{"material": "amorphous SiO₂/largely crystalline HfO₂ with an oxide layer of Ag, at 10.9×10¹⁴ cations/cm²", "family": "thinner and thicker dipole layers between amorphous silica and largely crystalline hafnia", "design": {"dopant": "Ag", "codopant": null, "share": 50, "cations": 12}, "added_cations_1e14_per_cm2": {"Ag": 10.88}, "method": "Learned potentials made this structure. NEP89 quenched the two films, and PET-MAD relaxed them, and then, with every mass set to 25 u, melted the middle of the stack at 5000 K, held it at 3200 K for 4.5 ps, cooled it to 1400 K in 9 ps and then to 100 K, and relaxed it. r²SCAN at 500 eV (PAW, Γ point, dipole correction) then relaxed it for up to 12 steps, towards 0.12 eV/Å. Atoms tagged 0 stayed where the potentials put them, and those tagged 2 moved as one body. The undoped stacks' and crystalline oxides' values were calculated beforehand in the DFT code, with the same PAW files. A threshold shift is the vacuum step of a blank, which is the same stack with a layer of HfO₂, less this stack's. The blank's layer has as many cations as this one. What HSE06 adds to the blank is taken from a blank with eight. No cell was tested for whether bonds still join the silica to the hafnia.", "check_against_measurements": "At this dose the method failed its check. With La, Al and Y, mean shifts from the blank were 0.37 V off, where predicting no shift gives 0.29, though the three came out in the measured order. From the stack with no layer, which wasn't the check's zero, they were 0.20 V off. The measured values were interpolated or scaled from other doses, and the other elements and quantities are unchecked at this one. No measured shift was compared for Ag.", "limits": "There is no silicon channel, gate metal or fixed charge, and the layer was put at the interface by hand. The potentials have no explicit long-range electrostatics. PET-MAD's energies favour large dipoles more than r²SCAN's do, so it probably exaggerates differences between layers. The slab's free faces can set its gap. The melt's height is fixed by an assumed volume for each oxide, which the added thickness mostly repeats.", "note": "This is one small glass. Its step scatters from glass to glass by 0.6 to 1.2 V, depending on the layer, so only the mean of many is a prediction. A state's shares are as the DFT code divides it among the atoms, and another division would give other shares.", "zero_of_the_shifts": "The blank only adds HfO₂ to HfO₂, which should shift nothing, yet its vacuum step lies 0.41 ± 0.05 V from that of the stack with no layer, for an unknown cause. So the zero of these shifts is unsure by about that much, and those from the blank were mostly more negative than the measured ones.", "threshold_shift_of_all_cells_V": {"mean": -1.134, "standard_error": 0.082, "cells": 111, "mean_from_the_stack_with_no_layer": -0.73}, "r2SCAN": {"vacuum_step_hafnia_less_silica_eV": -0.051, "slab_gap_eV": 0.453, "highest_filled_state_shares": {"O": 0.45, "Si": 0.0, "Hf": 0.03, "Ag": 0.52}, "lowest_empty_state_shares": {"O": 0.31, "Si": 0.01, "Hf": 0.03, "Ag": 0.65}, "threshold_shift_V": -1.887, "largest_force_left_eV_per_angstrom": 0.117, "dopants": {"Ag": {"effective_coordination_number": 2.21, "oxygen_bond_angstrom": 2.204, "share_of_its_oxygens_on_Si": 0.36, "share_of_its_oxygens_on_Hf": 0.64}}, "Si_O_Si_bridges": 46, "oxygens_on_one_Si": 4, "O_O_bonds": 0}, "structure_from_the_learned_potentials": {"cell_angstrom": [10.5, 10.5, 30.0], "elements": "O O Si O O O O Si O O O Si O O O Si O Si Si O O O O O O O Si O Si Si O O O Si O O Si O Si O Si O O O O Si O O Si O Si O O O O Si O O Si O O Si Si O O Si Si O Si Si O O O Hf O Hf O Hf Hf Hf Hf Hf O O O O O Hf O O O O O O O Hf O Hf O Hf O Hf O O Hf O Hf O Hf O O O Hf O O O O Hf O O O O O Hf O Hf Hf O O O Hf O Hf O O O O Hf O Hf O O O O Ag Ag O Ag O O Ag Ag Ag Ag O Ag Ag Ag Ag O O Ag", "tags": "011101100111100111110100110110010101000001100110000011000111101100001101111222121222221211121211222122211122121111222122121211211211111122222121111111111111111111", "positions_angstrom": [[8.967, 6.445, 8.519], [7.029, 9.983, 13.292], [2.134, 2.809, 11.894], [4.844, 6.847, 10.082], [9.405, 0.626, 8.405], [7.747, 7.055, 10.559], [9.32, 4.952, 10.663], [9.169, 3.607, 6.65], [5.308, 5.463, 5.691], [5.274, 3.511, 13.19], [7.917, 1.132, 15.19], [5.358, 9.781, 13.006], [2.559, 7.588, 11.363], [7.286, 8.563, 8.283], [1.901, 3.538, 7.932], [0.248, 0.564, 12.261], [9.045, 9.053, 9.973], [2.023, 4.357, 9.312], [10.054, 10.236, 9.603], [3.177, 9.703, 10.249], [4.008, 9.13, 7.772], [3.622, 4.693, 9.49], [6.119, 5.39, 8.124], [0.86, 5.498, 9.192], [5.218, 0.378, 11.863], [7.513, 2.147, 12.774], [3.455, 10.267, 8.767], [7.048, 4.688, 11.749], [1.888, 8.996, 10.878], [6.698, 5.622, 6.572], [3.082, 10.198, 5.61], [10.2, 0.83, 10.765], [2.336, 0.606, 7.943], [7.975, 0.832, 13.623], [7.866, 4.524, 6.225], [1.077, 1.874, 12.698], [9.377, 0.523, 6.778], [7.292, 7.122, 6.216], [1.704, 3.716, 6.329], [3.676, 7.601, 5.476], [1.979, 0.696, 6.348], [1.2, 9.728, 12.169], [5.042, 8.34, 12.297], [3.804, 6.419, 7.656], [4.608, 0.813, 9.29], [4.056, 4.581, 13.384], [5.836, 2.62, 10.768], [8.884, 2.026, 6.326], [8.414, 7.812, 9.193], [9.402, 3.874, 8.235], [4.685, 5.792, 8.847], [0.396, 0.261, 6.201], [1.507, 3.522, 10.597], [2.65, 3.874, 12.986], [2.661, 4.949, 5.766], [9.754, 5.168, 9.14], [0.123, 4.007, 5.968], [0.223, 8.089, 16.929], [6.483, 3.245, 12.122], [4.236, 5.901, 12.487], [9.49, 0.344, 13.237], [7.172, 8.71, 6.649], [8.227, 5.802, 11.528], [3.316, 1.916, 11.311], [8.358, 9.813, 6.28], [4.127, 9.036, 6.155], [3.829, 6.07, 6.073], [2.122, 2.226, 5.773], [4.172, 7.196, 11.528], [4.742, 1.427, 10.763], [5.762, 9.239, 5.983], [0.891, 9.258, 9.584], [9.229, 2.037, 18.815], [7.545, 3.352, 18.936], [8.782, 6.289, 12.949], [3.856, 9.422, 22.989], [0.355, 5.541, 24.469], [2.104, 1.586, 24.092], [3.897, 8.389, 19.055], [7.352, 4.178, 22.999], [5.604, 5.726, 20.384], [2.105, 6.838, 24.097], [9.095, 5.588, 22.517], [7.357, 7.986, 24.524], [9.092, 0.338, 22.506], [0.354, 7.984, 24.52], [3.81, 9.675, 20.802], [0.354, 4.175, 22.994], [7.39, 9.703, 20.885], [5.576, 4.22, 18.957], [7.145, 1.678, 20.123], [5.607, 8.308, 22.708], [3.829, 4.444, 20.862], [2.103, 5.587, 22.514], [4.097, 8.505, 16.982], [0.366, 8.381, 19.036], [7.352, 2.733, 24.522], [7.354, 9.424, 22.989], [9.101, 3.062, 22.705], [9.1, 5.901, 20.444], [9.104, 8.308, 22.705], [0.353, 9.423, 22.991], [7.349, 0.291, 24.463], [0.374, 4.473, 20.859], [7.323, 8.362, 19.318], [0.294, 9.709, 20.746], [9.1, 1.587, 24.091], [5.603, 3.061, 22.708], [2.054, 0.584, 20.334], [5.606, 5.59, 22.516], [1.951, 1.996, 18.812], [7.324, 6.986, 20.774], [0.354, 3.273, 19.164], [4.051, 2.549, 17.138], [3.856, 0.288, 24.462], [2.106, 3.058, 22.703], [0.355, 2.731, 24.515], [9.116, 0.642, 20.342], [5.602, 0.338, 22.504], [3.855, 7.983, 24.52], [7.389, 4.466, 20.835], [2.105, 8.308, 22.705], [2.136, 4.55, 18.876], [5.606, 6.837, 24.102], [5.677, 9.733, 18.882], [3.715, 3.241, 18.956], [5.602, 1.584, 24.092], [5.705, 7.166, 18.831], [3.916, 6.957, 20.574], [0.346, 0.291, 24.462], [5.585, 0.461, 20.438], [7.38, 3.254, 17.023], [2.154, 5.886, 20.405], [9.004, 9.8, 18.788], [0.368, 6.991, 20.57], [2.041, 9.79, 18.789], [7.351, 5.541, 24.479], [9.103, 6.838, 24.101], [3.851, 2.73, 24.522], [3.854, 4.175, 22.996], [2.101, 0.336, 22.509], [3.997, 1.681, 20.229], [3.854, 5.54, 24.471], [2.141, 7.278, 18.832], [6.132, 9.032, 16.13], [5.702, 3.84, 15.987], [0.381, 3.62, 17.01], [2.103, 8.79, 16.193], [9.003, 7.299, 18.882], [0.342, 1.736, 20.682], [7.949, 8.093, 13.265], [4.074, 6.678, 16.028], [4.198, 0.964, 15.819], [2.238, 3.877, 15.992], [9.163, 4.607, 18.909], [8.871, 8.041, 15.817], [8.418, 0.067, 16.915], [9.33, 2.602, 16.033], [0.298, 5.863, 16.916], [4.599, 9.96, 14.384], [3.986, 4.871, 14.972], [1.238, 0.985, 16.879]]}, "structure_after_r2SCAN": {"cell_angstrom": [10.5, 10.5, 30.0], "elements": "O O Si O O O O Si O O O Si O O O Si O Si Si O O O O O O O Si O Si Si O O O Si O O Si O Si O Si O O O O Si O O Si O Si O O O O Si O O Si O O Si Si O O Si Si O Si Si O O O Hf O Hf O Hf Hf Hf Hf Hf O O O O O Hf O O O O O O O Hf O Hf O Hf O Hf O O Hf O Hf O Hf O O O Hf O O O O Hf O O O O O Hf O Hf Hf O O O Hf O Hf O O O O Hf O Hf O O O O Ag Ag O Ag O O Ag Ag Ag Ag O Ag Ag Ag Ag O O Ag", "tags": "011101100111100111110100110110010101000001100110000011000111101100001101111222121222221211121211222122211122121111222122121211211211111122222121111111111111111111", "positions_angstrom": [[8.967, 6.445, 8.519], [7.037, 9.958, 13.306], [2.176, 2.794, 11.908], [4.856, 6.879, 10.043], [9.405, 0.626, 8.405], [7.746, 7.046, 10.546], [9.324, 4.951, 10.658], [9.169, 3.607, 6.65], [5.308, 5.463, 5.691], [5.271, 3.502, 13.154], [7.923, 1.149, 15.144], [5.376, 9.793, 12.956], [2.567, 7.57, 11.313], [7.286, 8.563, 8.283], [1.901, 3.538, 7.932], [0.264, 0.547, 12.244], [9.04, 9.055, 9.975], [2.024, 4.352, 9.319], [10.058, 10.228, 9.594], [3.142, 9.727, 10.247], [4.008, 9.13, 7.772], [3.62, 4.701, 9.486], [6.119, 5.39, 8.124], [0.86, 5.498, 9.192], [5.338, 0.345, 11.763], [7.508, 2.127, 12.733], [3.455, 10.267, 8.767], [7.081, 4.701, 11.787], [1.871, 8.968, 10.851], [6.698, 5.622, 6.572], [3.082, 10.198, 5.61], [10.24, 0.826, 10.741], [2.336, 0.606, 7.943], [7.973, 0.823, 13.587], [7.866, 4.524, 6.225], [1.122, 1.834, 12.688], [9.377, 0.523, 6.778], [7.292, 7.122, 6.216], [1.704, 3.716, 6.329], [3.676, 7.601, 5.476], [1.979, 0.696, 6.348], [1.178, 9.686, 12.145], [5.022, 8.339, 12.296], [3.804, 6.419, 7.656], [4.608, 0.813, 9.29], [4.084, 4.599, 13.35], [5.86, 2.654, 10.733], [8.884, 2.026, 6.326], [8.414, 7.812, 9.193], [9.402, 3.874, 8.235], [4.685, 5.792, 8.847], [0.396, 0.261, 6.201], [1.544, 3.495, 10.601], [2.671, 3.875, 12.992], [2.661, 4.949, 5.766], [9.754, 5.168, 9.14], [0.123, 4.007, 5.968], [0.128, 8.088, 16.839], [6.495, 3.253, 12.108], [4.261, 5.866, 12.382], [9.484, 0.336, 13.19], [7.172, 8.71, 6.649], [8.246, 5.814, 11.527], [3.378, 1.91, 11.351], [8.358, 9.813, 6.28], [4.127, 9.036, 6.155], [3.829, 6.07, 6.073], [2.122, 2.226, 5.773], [4.181, 7.198, 11.495], [4.79, 1.44, 10.748], [5.762, 9.239, 5.983], [0.879, 9.227, 9.549], [9.201, 2.045, 18.69], [7.524, 3.376, 18.815], [8.854, 6.315, 12.912], [3.816, 9.463, 22.875], [0.315, 5.582, 24.354], [2.064, 1.626, 23.978], [3.831, 8.428, 18.971], [7.312, 4.219, 22.885], [5.556, 5.755, 20.272], [2.065, 6.879, 23.983], [9.055, 5.629, 22.403], [7.317, 8.027, 24.409], [9.052, 0.378, 22.391], [0.314, 8.024, 24.405], [3.788, 9.714, 20.687], [0.314, 4.216, 22.88], [7.35, 9.74, 20.778], [5.544, 4.253, 18.848], [7.118, 1.708, 20.009], [5.567, 8.348, 22.594], [3.787, 4.476, 20.737], [2.063, 5.628, 22.399], [4.017, 8.624, 16.904], [0.334, 8.406, 18.93], [7.312, 2.774, 24.407], [7.314, 9.465, 22.875], [9.061, 3.102, 22.591], [9.056, 5.915, 20.325], [9.064, 8.349, 22.591], [0.313, 9.464, 22.876], [7.309, 0.332, 24.349], [0.336, 4.506, 20.738], [7.267, 8.381, 19.238], [0.237, 9.744, 20.626], [9.06, 1.628, 23.977], [5.563, 3.102, 22.593], [2.029, 0.619, 20.215], [5.566, 5.631, 22.401], [1.932, 2.019, 18.698], [7.273, 7.01, 20.676], [0.328, 3.29, 19.048], [4.022, 2.674, 16.977], [3.816, 0.329, 24.348], [2.066, 3.099, 22.588], [0.315, 2.772, 24.4], [9.087, 0.676, 20.241], [5.562, 0.379, 22.389], [3.815, 8.023, 24.405], [7.354, 4.499, 20.709], [2.065, 8.349, 22.591], [2.106, 4.578, 18.761], [5.566, 6.878, 23.987], [5.662, 9.779, 18.756], [3.688, 3.281, 18.837], [5.562, 1.625, 23.978], [5.651, 7.198, 18.721], [3.87, 6.99, 20.472], [0.306, 0.331, 24.348], [5.563, 0.501, 20.329], [7.351, 3.261, 16.916], [2.107, 5.91, 20.289], [8.956, 9.82, 18.684], [0.312, 7.022, 20.44], [2.008, 9.798, 18.71], [7.311, 5.582, 24.365], [9.063, 6.879, 23.987], [3.811, 2.771, 24.407], [3.814, 4.215, 22.882], [2.061, 0.376, 22.395], [3.983, 1.712, 20.088], [3.814, 5.581, 24.357], [2.104, 7.296, 18.718], [6.02, 9.323, 16.208], [5.766, 4.181, 15.994], [0.375, 3.669, 16.912], [1.998, 8.857, 16.119], [8.931, 7.314, 18.755], [0.312, 1.77, 20.564], [8.047, 8.1, 13.352], [4.161, 6.849, 15.894], [4.188, 1.126, 15.645], [2.245, 4.032, 15.91], [9.138, 4.628, 18.785], [8.563, 7.906, 16.09], [8.425, 0.165, 16.877], [9.411, 2.586, 15.906], [0.21, 5.875, 16.804], [4.568, 10.07, 14.284], [4.034, 5.012, 14.902], [1.483, 1.166, 16.579]]}, "run_times": ["melt and quench of 2 cells with the learned potential PET-MAD, 64 runs (162 atoms): 2,714 to 6,648 s each on 4 vCPUs (AMD EPYC, Intel Xeon).", "r²SCAN relaxation, 126 runs (162 atoms): 126 to 1,139 s each on 16 vCPUs (AMD EPYC, Intel Xeon).", "HSE06 single point, 3 runs (162 atoms): 479 to 527 s each on 16 vCPUs (AMD EPYC)."]}